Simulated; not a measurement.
{"formula": "CuV2Te2O10", "space_group": "P-1", "property": "relaxed structure and formation energy", "method": {"name": "r²SCAN+U (U = 3 eV on Cu and 1 eV on V)", "program": "dft", "known_error": "On oxides, oxysalts and halides of mono- and divalent Cu in our tests, each left out of the fit of its elements' energies, it missed measured formation enthalpies by 0.02 eV per atom on average. Its competing phases and elements may have used any of our builds. Put on one zero, their energies agreed within 0.13 meV per atom in nine of ten, but about one magnetic run in fifty ended in another state."}, "notes": ["The values with spin–orbit coupling rest on a further run, with no atom moved and the spins started along c. All the others leave it out.", "The hull is built from a list of measured and predicted phases of these elements, in the same method. Most of those were relaxed by a learned potential and then loosely by DFT, which in a few left the potential's cell as it was.", "The energies of the metals with a U, and of O₂, F₂ and Cl₂, each have a shift that is fitted to measured formation enthalpies.", "A label such as O1 counts that element's sites, in the structure's order.", "The formation energy is relative to Cu's fitted energy, V's fitted energy, trigonal Te and O₂'s fitted energy.", "Our list of phases has no other structure of this formula, so none was compared.", "Its gap is called direct or indirect in the zone of the magnetic cell, which is twice as large as the crystal's primitive cell and folds its bands.", "In our tests on ten oxides and oxychlorides of divalent Cu, the gap in r²SCAN with a U missed measured ones by 0.4 eV on average, and was from 1.0 too narrow to 0.4 too wide.", "r²SCAN+U can choose the wrong magnetic order, or give one to a crystal that really has none."], "caution": "Some of these results are doubtful; see the notes after them.", "values": {"formation_energy_eV_per_atom": -1.659, "energy_above_hull_meV_per_atom": 0, "band_gap_eV": 1.72, "gap_is_direct": false, "least_direct_gap_eV": 1.74, "density_g_per_cm3": 5.39, "volume_Å3_per_atom": 11.92, "magnetic_order": "antiferromagnetic", "kind_of_order_is_decided_in_this_method": true, "net_moment_μB_per_formula_unit": 0.0, "formation_energy_with_spin_orbit_eV_per_atom": -1.651, "band_gap_with_spin_orbit_eV": 1.72, "dimensions_of_bonding": 3, "is_polar": false, "nearest_neighbours_Å": {"V–O": 1.63, "Te–O": 1.91, "Cu–O": 1.93}, "neighbours": {"Cu": "6 O (2 at 1.93, 2 at 2.14 and 2 at 2.26 Å) [CuO₆ octahedron, uneven bonds, angles 81 to 99°]", "V": "6 O (5 at 1.63 to 2.01 and 1 at 2.40 Å) [VO₆ octahedron, uneven bonds, angles 74 to 104°]", "Te": "4 O (2 at 1.91, 1 at 1.99 and 1 at 2.26 Å)", "O1": "2 V at 1.73 and 2.40 Å and 1 Cu at 1.93 Å", "O2": "1 V at 1.84 Å and 1 Te at 1.91 Å (V–O–Te 132°)", "O3": "2 Te at 1.91 and 2.26 Å and 1 Cu at 2.14 Å", "O4": "1 V at 1.63 Å and 1 Cu at 2.26 Å (V–O–Cu 129°)", "O5": "2 V at 1.98 and 2.01 Å and 1 Te at 1.99 Å"}, "shortest_distances_of_other_pairs_Å": {"V–V": 3.19, "Cu–V": 3.27}, "lowest_mixture_of_other_formulas": [{"formula": "CuV2O6", "space_group": "P-1", "share_of_atoms": 0.6, "formation_energy_eV_per_atom": -1.991, "structure_is_from": "the Materials Project"}, {"formula": "TeO2", "space_group": "P2_12_12_1", "share_of_atoms": 0.4, "formation_energy_eV_per_atom": -1.158, "structure_is_from": "our own calculations"}], "energy_above_that_mixture_meV_per_atom": -1}, "structure": {"cell": {"a": 4.848, "b": 6.41, "c": 6.406, "alpha": 85.56, "beta": 71.43, "gamma": 71.41}, "sites": [["Cu", "1a", 0, 0, 0], ["V", "2i", 0.3583, 0.3686, 0.882], ["Te", "2i", 0.2822, 0.216, 0.4084], ["O", "2i", 0.0435, 0.2856, 0.0248], ["O", "2i", 0.2778, 0.4145, 0.6169], ["O", "2i", 0.2964, 0.9563, 0.6678], ["O", "2i", 0.3555, 0.8592, 0.1743], ["O", "2i", 0.4054, 0.4203, 0.1728]], "relaxed_in": "r²SCAN+U (U = 3 eV on Cu and 1 eV on V)", "before_relaxation": {"source": "a calculated one from the Open Quantum Materials Database", "space_group": "P-1", "cell": {"a": 4.756, "b": 6.318, "c": 6.34, "alpha": 85.48, "beta": 73, "gamma": 69.68}, "sites": [["Cu", "1a", 0, 0, 0], ["V", "2i", 0.3499, 0.3808, 0.8785], ["Te", "2i", 0.262, 0.209, 0.4044], ["O", "2i", 0.0308, 0.2906, 0.0293], ["O", "2i", 0.2574, 0.4224, 0.6133], ["O", "2i", 0.2916, 0.955, 0.6586], ["O", "2i", 0.3509, 0.8683, 0.1774], ["O", "2i", 0.4024, 0.421, 0.1729]]}}, "notes_on_the_results": {"notes": ["DFT reaches this structure both by itself and after a learned potential has taken the relaxation's first steps. No distortion of lower symmetry was looked for, except any that an order of spins or orbitals brings, so the crystal may be unstable against one.", "Through its 6 O, Cu shares corners with 6 V and 4 Te. Through its 6 O, V shares edges with 2 V, and corners with 3 Cu and 3 Te. Through its 4 O, Te shares an edge with 1 Te, and corners with 2 Cu and 3 V.", "The TeO₂ in the mixture lies 2 meV per atom below its usual form, which is in space group P4_32_12 (COD 1530871).", "Occupations of the d shells' natural orbitals, out of 1 for each spin, with U = 3 eV on Cu and 1 eV on V: Cu, majority 1.00, 0.99 × 3, 0.98 and minority 1.00, 0.99 × 2, 0.98, 0.30; V, 0.38, 0.35, 0.31, 0.29, 0.25 in both spins.", "The electrons with a U may settle in several states, and this is the lowest that a search found in this cell."]}, "run_times": {"relaxation_and_ground_state": ["The learned potential PET-OMat, first guess at the structure, which DFT may not use (15 atoms): 9 s on 4 vCPUs (AMD EPYC).", "r²SCAN+U single point, 21 runs (spin-polarised): from 8 s (15 atoms, 60 k-points) to 34 s (30 atoms, 120 k-points) on 16 vCPUs (AMD EPYC), summing to 4.8 min.", "r²SCAN+U single point (15 atoms, 60 k-points, light settings): 11 s on 4 vCPUs (AMD EPYC).", "r²SCAN+U search for the lowest filling of the orbitals, 3 runs (spin-polarised, light settings): from 21 s (30 atoms, 8 k-points) to 32 s (15 atoms, 18 k-points) on 4 vCPUs (AMD EPYC), summing to 84 s.", "r²SCAN+U relaxation, 3 runs (15 atoms, spin-polarised): from 12 s (60 k-points, 2 steps) to 35 s (60 k-points, 16 steps) on 16 vCPUs (AMD EPYC), summing to 67 s.", "r²SCAN+U single point with band energies, 4 runs (30 atoms, spin-polarised): from 15 s (16 k-points, bands at 13 k-points) to 65 s (120 k-points, bands at 131 k-points) on 16 vCPUs (AMD EPYC), summing to 2.6 min.", "r²SCAN+U+SOC single point with band energies (30 atoms, 16 k-points, bands at 13 k-points): 46 s on 16 vCPUs (AMD EPYC).", "Together these used 2.6 vCPU-hours."]}}